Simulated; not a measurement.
{"formula": "Ca5Au2N4", "space_group": "P4/ncc", "property": "orbital make-up of the electronic states", "method": {"name": "r²SCAN, with Löwdin's projections of the states", "program": "our DFT code", "known_error": "In our tests on 61 crystals, our DFT code and VASP agreed within 0.05 eV on a centre and 1 point on a share nine times in ten, but another choice of orbitals often changes a share by 10 to 60% of itself, and typically moves a centre by 0.1 eV, or by 0.3 for an early metal's d and 0.7 for a metal's p."}, "notes": ["Our DFT code projects the states on free atoms' orbitals, made orthogonal by Löwdin's method, and our own script averages over energy, so counts and shares are approximate.", "A shell's centre is the mean energy of the middle 80% of its filled states, over all its element's atoms, and its marks are the means around their 10% and 90% points. Its count includes its share of the bonds, so a formally empty shell has one too.", "What a shell has below the lowest energy that is counted, as in the 2s bands of N, O and F, is left out, so its count can be short.", "Energies are from the valence-band top, and states are counted down to −12 eV. A shell may have gaps between its marks, so its centre is a mean and needn't be a level. Weight in a distant band can pull a mark far out, and the centre too.", "The shares of the highest filled and the lowest empty state are means over any states that are degenerate with them. Those within 0.3 eV can differ, since a flatter band nearby can outweigh that state.", "The rest of the states lies in shells that aren't named, such as most elements' outer s, or in no orbital, as between the atoms. At the lowest empty state it is so large that the named shells are a poor description. Most metals' empty p shells aren't projected on, so their neighbours' counts and shares take in part of that weight.", "The empty d shell of Ca is projected on for the shares, and not for the counts.", "The d shell of Ca is wide enough to take in part of the neighbours' states, so its weight in the filled states can be too high.", "These states are calculated without spin–orbit coupling, which would split Au 5d."], "structure": {"origin_choice": 2, "cell": {"a": 7.946, "c": 13.075}, "sites": [["Ca", "4c", 0.25, 0.25, 0.1325], ["Ca", "16g", 0.0767, 0.6338, 0.0855], ["Au", "8f", 0.092, 0.908, 0.25], ["N", "16g", 0.0505, 0.6382, 0.9045]], "relaxed_in": "r²SCAN", "starting_structure": "a calculated one from the Materials Project"}, "values": {"filled_shells": {"Au 5d": {"electrons_per_atom": 9.4, "centre_eV": -4.42, "lower_mark_eV": -5.0, "upper_mark_eV": -2.6}, "N 2p": {"electrons_per_atom": 4.7, "centre_eV": -1.68, "lower_mark_eV": -4.6, "upper_mark_eV": -0.3}}, "shares_within_0.3_eV_of_the_valence_band_top_percent": {"N 2p": 68, "Ca 3d": 15, "Au 5d": 14, "the rest": 3}, "shares_within_0.3_eV_of_the_conduction_band_bottom_percent": {"Ca 3d": 45, "N 2p": 15, "Au 5d": 2, "the rest": 39}, "shares_of_the_highest_filled_state_percent": {"N 2p": 68, "Ca 3d": 15, "Au 5d": 14, "the rest": 2}, "shares_of_the_lowest_empty_state_percent": {"Ca 3d": 46, "N 2p": 11, "Au 5d": 2, "the rest": 42}}, "ground_state": {"method": "r²SCAN", "program": "our DFT code", "energy_above_hull_meV_per_atom": 20, "magnetic_order": "none"}, "notes_on_the_results": {"notes": ["The remaining notes are on the crystal's structure and ground state.", "At its size, the gap in r²SCAN is typically 20 to 40% too narrow, by our tests, and can be under half the real one."]}, "run_times": {"this_property": ["Our DFT code, r²SCAN single point with density of states, 2 runs (44 atoms, 48 k-points, 245-point k-mesh for the density of states): 53 to 57 s each on 16 vCPUs (AMD EPYC).", "Of these, the runs added for the analysis of the shells (methods run: r²SCAN) used 14 vCPU-minutes.", "Of these, the runs added for the analysis of the band edges (methods run: r²SCAN) used 15 vCPU-minutes.", "A calculation may also rest on runs that weren't added for it."]}}